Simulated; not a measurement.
{"formula": "EuCu2Sb2", "space_group": "P4/nmm", "property": "magnetic ground state among collinear orders", "method": {"name": "r²SCAN", "program": "dft", "known_error": "On compounds whose moments are Eu's in our tests, it told rightly whether a magnet has a net moment or is an antiferromagnet in 40 of 65, gave a net moment to 25 of the 51 antiferromagnets, and gave moments to all 6 that have no magnetic order. Its competing phases and elements may have used one too. Put on one zero, their energies agreed within 0.13 meV per atom in nine of ten, but about one magnetic run in fifty ended in another state."}, "notes": ["The moments are spins alone, and a site's is that within a sphere whose radius is about 0.4 of its atom's shortest bond.", "A label such as Sb2 counts that element's sites, in the structure's order.", "The values with spin–orbit coupling rest on a further run, with no atom moved and the spins started along c. All the others leave it out.", "r²SCAN puts Eu's filled 4f levels too high, which narrows the gap of a compound of divalent Eu or closes it, and its volume can be 5% too small.", "r²SCAN can choose the wrong magnetic order in a metal."], "caution": "Some of these results are doubtful; see the notes after them.", "values": {"magnetic_order": "antiferromagnetic", "kind_of_order_is_decided_in_this_method": false, "net_moment_μB_per_formula_unit": 0.0, "site_moments_μB": {"Eu": [6.87, -6.87], "Sb2": [0.03, -0.03]}, "with_spin_orbit": {"sizes_of_spin_moments_μB": {"Eu": 6.82}}, "without_it_on_the_same_k_points": {"sizes_of_spin_moments_μB": {"Eu": 6.86}}, "list_of_orders": [{"order": "parallel spins", "energy_meV_per_magnetic_atom": 0}, {"order": "spins opposed in none of the Eu–Eu pairs at 4.53 Å, all at 5.98 Å, none at 6.41 Å and all at 6.44 Å", "energy_meV_per_magnetic_atom": 1.0}, {"order": "the ground state's order (spins opposed in none of the Eu–Eu pairs at 4.53 Å, none at 5.98 Å, none at 6.41 Å and all at 6.44 Å)", "energy_meV_per_magnetic_atom": 1.3}, {"order": "spins opposed in none of the Eu–Eu pairs at 4.53 Å, all at 5.98 Å, none at 6.41 Å and none at 6.44 Å", "energy_meV_per_magnetic_atom": 1.6}, {"order": "spins opposed in all of the Eu–Eu pairs at 4.53 Å, half at 5.98 Å, none at 6.41 Å and half at 6.44 Å", "energy_meV_per_magnetic_atom": 6.9}]}, "structure": {"origin_choice": 2, "cell": {"a": 4.531, "c": 10.632}, "sites": [["Eu", "2c", 0.25, 0.25, 0.2375], ["Cu", "2a", 0.75, 0.25, 0], ["Cu", "2c", 0.25, 0.25, 0.6319], ["Sb", "2b", 0.75, 0.25, 0.5], ["Sb", "2c", 0.25, 0.25, 0.8699]], "relaxed_in": "r²SCAN", "starting_structure": "a calculated one from the Materials Project"}, "measured": ["The measured magnetic order of its Eu atoms is antiferromagnetic, in a collinear A-type pattern, at 0.4 K, by neutron diffraction, on a powder (Ryan et al., Journal of Physics: Condensed Matter, 2015).", "The measured ordered moment of its Eu atoms is 7.08 ± 0.15 μB, at 0.4 K, by neutron diffraction, on a powder (Ryan et al., Journal of Physics: Condensed Matter, 2015).", "A real order can be non-collinear, or repeat over a longer distance than any of the few arrangements that are calculated.", "An ordered moment that is measured by neutrons includes the orbital part, and in an antiferromagnet is lowered by zero-point fluctuations of the spins, while a calculated one is the spin within a sphere."], "ground_state": {"method": "r²SCAN", "program": "dft", "energy_above_hull_meV_per_atom": 18}, "notes_on_the_results": {"notes": ["By their coarse meshes of k-points, the list's energies can be several meV off.", "The magnetic order is undecided, since the lowest states are too close to rank with confidence. One of them has a net moment of 6.8 μB per formula unit, and the values are for another. Spins are parallel out to 6.41 Å, and opposed in all of the Eu–Eu pairs at 6.44 Å and in none at 8.77 Å. The spins form (001) layers 5.0 to 5.6 Å apart, two up and two down.", "This is the lowest state found from six collinear starts. The list's distances and energies, per Eu, are from rougher runs with fewer k-points, on the structure relaxed from parallel spins. With the full k-points, and relaxed only where that promised a gain, this state lies 1.0 meV per Eu below parallel spins. Relaxing this order promised next to no gain, so its structure is the one to which the parallel start relaxed. The list leaves out further states, from +4.9 up."]}}